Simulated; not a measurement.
{"formula": "PdSO4", "space_group": "C2/c", "property": "surface energy and band edges", "of": {"face": "(1 1 0)", "termination": "half a plane of Pd, with 2 O at 1.27 Å beneath it as cut"}, "method": {"name": "r²SCAN on a slab", "program": "dft", "known_error": "In our r²SCAN tests on ten faces, ionisation energies were 0.8 eV too low on average and up to 1.7 (MgO and ZnO), and seven faces' affinities 0.4 eV off on average and up to 1.2; the surface energy is untested."}, "notes": ["The band edges are the crystal's own, and leave out the face's states in the gap.", "The cut leaves half of one plane on each side, and a face that ends in a whole plane can have very different values.", "The cut breaks 5.5 Pd–O (2.02 to 2.03 Å) bonds per nm², for the two new faces together.", "The slab is bare and stoichiometric. A learned potential (PET-OMat) chose its cut and starting positions, from which r²SCAN relaxed it, with its middle held. A reconstruction may have been missed.", "The remaining notes are on the crystal's structure and ground state.", "In our tests on compounds of Rh, Ir, Pd, Pt or Au with oxygen or a halogen, the gap in r²SCAN was typically 30 to 50% narrower than HSE06's, which may itself be too wide."], "caution": "Some of these results are doubtful; see the notes after them.", "structure": {"cell": {"a": 7.471, "b": 6.02, "c": 7.691, "beta": 99.67}, "sites": [["Pd", "4c", 0.25, 0.25, 0], ["S", "4e", 0, 0.0779, 0.25], ["O", "8f", 0.0135, 0.2173, 0.0932], ["O", "8f", 0.1682, 0.0577, 0.7856]], "relaxed_in": "r²SCAN", "starting_structure": "a calculated one from the Materials Project", "slab": {"atoms": 120, "thickness_A": 23.3, "surface_cell": {"a": 7.69, "b": 9.59, "gamma": 97.5}}}, "values": {"surface_energy_J_per_m2": 0.4, "ionisation_energy_eV": 6.98, "electron_affinity_eV": 5.51, "gap_at_face_eV": 0.89, "filled_surface_states_above_valence_top_eV": 0.11, "empty_surface_states_below_conduction_bottom_eV": 0.46, "tensile_surface_stress_averaged_over_directions_N_per_m": -0.1, "outer_atoms_move_out_from_slab_middle_A": {"Pd": -1.25}}, "ground_state": {"method": "r²SCAN", "program": "dft", "energy_above_hull_meV_per_atom": 9, "magnetic_order": "none"}, "notes_on_the_results": {"notes": ["Relaxing moves Pd atoms by up to 2.0 Å, so the values are of a face that has rearranged, and may no longer end as it was cut.", "A calculation of the band edges in HSE06 failed.", "The surface stress isn't converged with thickness: a thinner slab gives 0.1 N/m.", "The remaining notes are on the crystal's structure and ground state.", "The crystal lies 9 meV per atom above another structure of this formula, one from OQMD in space group P4_2/m."]}, "run_times": {"this_property": ["The learned potential PET-OMat, first guess at the structure, which DFT may not use (12 atoms): 7 s on 4 vCPUs (AMD EPYC).", "The learned potential PET-OMat, screening and relaxations of candidate slabs, 3 runs (at most 128 atoms): from 92 s (1 face) to 12 min (15 faces) on 16 vCPUs (AMD EPYC), summing to 16 min.", "r²SCAN relaxation in a fixed cell, 6 runs (cell with vacuum): from 31 s (36 atoms, 8 k-points, 6 steps) to 2.2 min (120 atoms, 9 k-points, 9 steps) on 16 vCPUs (AMD EPYC), summing to 5.8 min.", "r²SCAN single point, 10 runs: from 10 s (24 atoms, 90 k-points) to 72 s (120 atoms, 12 k-points, cell with vacuum) on 16 vCPUs (AMD EPYC), summing to 4.3 min.", "r²SCAN single point, 2 runs: 8 s (12 atoms, 90 k-points) and 27 s (36 atoms, 6 k-points, cell with vacuum) on 4 vCPUs (AMD EPYC).", "r²SCAN single point with band energies, 3 runs (cell with vacuum): from 53 s (60 atoms, 15 k-points, bands at 29 k-points) to 1.9 min (120 atoms, 12 k-points, bands at 17 k-points) on 16 vCPUs (AMD EPYC), summing to 3.9 min.", "r²SCAN single point with band energies, 2 runs (12 atoms, bands at 1 k-point): 8 s (48 k-points) and 10 s (108 k-points) on 4 vCPUs (AMD EPYC).", "HSE06 single point (12 atoms, 108 k-points): 21 s on 16 vCPUs (AMD EPYC).", "HSE06 single point, unfinished (72 atoms, 6 k-points, cell with vacuum): 5.0 h on 16 vCPUs (AMD EPYC).", "HSE06 single point, 2 runs (cell with vacuum): 6.8 min (36 atoms, 6 k-points) and 32 min (48 atoms, 8 k-points) on 16 vCPUs (AMD EPYC).", "Together these used 98 vCPU-hours.", "These runs were for 3 cuts of its faces together."]}}